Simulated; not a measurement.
{"formula": "Hg4Te2SeS", "space_group": "I-42m", "property": "Seebeck coefficient against doping and temperature", "of": {"carriers": "electrons"}, "method": {"name": "Boltzmann equation at a constant relaxation time, on r²SCAN's bands with spin–orbit coupling and without rVV10", "program": "The DFT code and BoltzTraP2 26.3.1", "known_error": "In our tests on six undoped semimetals at 300 K, it had the wrong sign in four, and missed the measured coefficients by 9 to 177 μV/K. In later tests with the DFT code on ScAs and WSi₂, whose bands overlap by over 1 eV, it had the right signs, and missed their small coefficients by up to 7 μV/K. In our tests on 18 doped crystals with gaps under 1 eV in r²SCAN, it missed 76 measured coefficients by 24 μV/K in the median, and nine in ten by under 100."}, "notes": ["BoltzTraP2 interpolated the bands from 191 k-points that symmetry leaves distinct, and misses further points near the edges by about 1 meV.", "The undoped values hang on the gap, and the coefficient above all on the assumption that electrons and holes have the same relaxation time.", "Each mass is that of one parabolic band with as many electrons and the same conductivity or Seebeck coefficient. Those are of the electrons alone, and count the undoped crystal's own among them.", "The values without an axis are for grains of all orientations side by side.", "While one sign of carrier conducts, the coefficient depends on how the relaxation time changes with energy, and not on its length. The second set of values has scattering in proportion to the density of states, which in doped crystals missed measurements by more, nearly always falling short, and sometimes had the wrong sign.", "Doping only moves the Fermi level in the static crystal's bands, which is crude at 10²¹ per cm³. Phonon drag and polarons are left out, and whether the crystal can be so doped or so heated isn't calculated."], "caution": "Some of these results are doubtful; see the notes after them.", "values": {"net_doping_per_cm3": [1e+18, 1e+19, 1e+20, 1e+21], "seebeck_coefficient_microvolt_per_K": {"300 K": [-69, -94, -27, null], "600 K": [-51, -86, -54, null], "900 K": [-42, -64, -82, null]}, "seebeck_coefficient_with_scattering_by_density_of_states_microvolt_per_K": {"300 K": [-124, -70, -4, null], "600 K": [-106, -88, -11, null], "900 K": [-92, -84, -21, null]}, "seebeck_coefficient_by_axis_microvolt_per_K": {"a": {"300 K": [-83, -92, -26, null], "600 K": [-52, -85, -53, null], "900 K": [-39, -61, -81, null]}, "c": {"300 K": [-39, -97, -27, null], "600 K": [-50, -88, -56, null], "900 K": [-50, -71, -84, null]}}, "conductivity_over_relaxation_time_1e18_per_ohm_m_s": {"300 K": [0.71, 1.7, 11, null], "600 K": [2.0, 2.5, 11, null], "900 K": [3.8, 4.1, 11, null]}, "conductivity_over_relaxation_time_by_axis_1e18_per_ohm_m_s": {"a": {"300 K": [0.72, 1.8, 11, null], "600 K": [2.1, 2.6, 11, null], "900 K": [3.8, 4.1, 11, null]}, "c": {"300 K": [0.68, 1.5, 11, null], "600 K": [2.0, 2.4, 11, null], "900 K": [3.6, 3.9, 11, null]}}, "undoped_seebeck_coefficient_microvolt_per_K": {"300 K": -50, "600 K": -46, "900 K": -40}, "undoped_seebeck_coefficient_with_scattering_by_density_of_states_microvolt_per_K": {"300 K": -128, "600 K": -108, "900 K": -93}, "undoped_seebeck_coefficient_by_axis_microvolt_per_K": {"a": {"300 K": -68, "600 K": -47, "900 K": -36}, "c": {"300 K": -15, "600 K": -45, "900 K": -47}}, "undoped_conductivity_over_relaxation_time_1e18_per_ohm_m_s": {"300 K": 0.66, "600 K": 2.0, "900 K": 3.7}, "undoped_conductivity_over_relaxation_time_by_axis_1e18_per_ohm_m_s": {"a": {"300 K": 0.66, "600 K": 2.1, "900 K": 3.8}, "c": {"300 K": 0.66, "600 K": 1.9, "900 K": 3.6}}, "undoped_carriers_of_each_sign_per_cm3": {"300 K": 2.9e+18, "600 K": 1e+19, "900 K": 2.1e+19}, "fermi_level_above_the_conduction_band_bottom_eV": {"300 K": [0.02, 0.08, 0.37, null], "600 K": [0.06, 0.09, 0.36, null], "900 K": [0.1, 0.12, 0.35, null]}, "conductivity_mass_in_electron_masses": {"300 K": [0.17, 0.17, 0.25, null], "600 K": [0.19, 0.19, 0.26, null], "900 K": [0.21, 0.21, 0.27, null]}, "seebeck_mass_in_electron_masses": {"300 K": [0.18, 0.17, 0.19, null], "600 K": [0.17, 0.17, 0.2, null], "900 K": [0.18, 0.18, 0.21, null]}, "highest_power_factor_over_relaxation_time_1e10_W_per_m_K2_s": {"300 K": 1.5, "600 K": 3.6, "900 K": 8.9}, "doping_at_that_power_factor_per_cm3": {"300 K": 1e+19, "600 K": 4e+19, "900 K": 2e+20}, "seebeck_coefficient_at_that_power_factor_microvolt_per_K": {"300 K": -91, "600 K": -81, "900 K": -71}, "with_a_coefficient_of_at_least_100_microvolt_per_K": {"highest_power_factor_over_relaxation_time_1e10_W_per_m_K2_s": {"300 K": 1.4}, "doping_at_that_power_factor_per_cm3": {"300 K": 8e+18}, "seebeck_coefficient_at_that_power_factor_microvolt_per_K": {"300 K": -100}}, "gap_of_these_bands_eV": 0.01}, "structure": {"cell": {"a": 6.289, "c": 12.491}, "sites": [["Hg", "8i", 0.2425, 0.2425, 0.386], ["Te", "4d", 0, 0.5, 0.25], ["Se", "2a", 0, 0, 0], ["S", "2b", 0, 0, 0.5]], "relaxed_in": "r²SCAN+rVV10", "starting_structure": "a calculated one from the Alexandria database"}, "ground_state": {"method": "r²SCAN+rVV10", "program": "dft", "energy_above_hull_meV_per_atom": 37, "magnetic_order": "none"}, "notes_on_the_results": {"notes": ["The undoped crystal's own electrons and holes change the coefficient by 10 μV/K or more up to 10¹⁸ per cm³ at 300 K, up to 10¹⁹ at 600 K and up to 10¹⁹ at 900 K, and the second set's often at heavier doping and lower temperature too. Those values hang on the gap, and on giving electrons and holes the same relaxation time. r²SCAN usually makes a gap too narrow. HSE06 gives these bands no gap.", "The bands have a gap of 0.01 eV, against a gap or overlap of under 0.05 eV without spin–orbit coupling. A narrow gap or an overlap can change much with the method, and these results with it.", "Within 0.3 eV of their bottom, the conduction bands have minima at Γ (one valley).", "If the real crystal has a gap, even HSE06 may leave it too narrow or closed, since the structure was relaxed without one, which can move the bonds that set it.", "A null Seebeck coefficient at one doping is where the Fermi level would lie over 0.5 eV beyond the gap, which wasn't calculated.", "The highest power factor is sought among the dopings of 10¹⁷ to 10²¹ per cm³ that give the coefficient the carriers' own sign, and leave the Fermi level within 0.5 eV of the gap. At 900 K it is still rising at one of those limits. At 300, 600 and 900 K its coefficient is under 100 μV/K in size, so the carriers' own conduction of heat would leave a poor thermoelectric.", "The remaining notes are on the crystal's structure and ground state.", "The ground state's bands, in r²SCAN+rVV10, touch or overlap only slightly, and that functional can close a real gap."]}, "run_times": {"this_property": ["r²SCAN single point, 2 runs (8 atoms): 5 s (36 k-points) and 31 s (392 k-points) on 4 vCPUs.", "r²SCAN single point with band energies, 2 runs (8 atoms, 200 k-points): 12 s (bands at 100 k-points) and 21 s (bands at 301 k-points) on 16 vCPUs (AMD EPYC).", "r²SCAN single point with band energies, 2 runs (8 atoms, 200 k-points): 15 s (bands at 3 k-points) and 18 s (bands at 6 k-points) on 4 vCPUs (AMD EPYC).", "r²SCAN+SOC single point with band energies, 4 runs (8 atoms, 200 k-points): from 26 s (bands at 17 k-points) to 64 s (bands at 112 k-points) on 16 vCPUs (AMD EPYC), summing to 2.7 min.", "BoltzTraP2, band interpolation and Boltzmann transport (8 atoms, 8 bands, 191 irreducible k-points): 6 s on 4 vCPUs (AMD EPYC).", "BoltzTraP2, band interpolation and search for valleys (8 atoms, 8 bands, 191 irreducible k-points): 6 s on 4 vCPUs (AMD EPYC).", "Together these used 57 vCPU-minutes."]}}